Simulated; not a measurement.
{"formula": "Cs2CrSe3", "space_group": "Cmcm", "property": "band gap", "method": {"name": "HSE06, without phonons or spin–orbit coupling", "program": "dft", "known_error": "In our tests HSE06 and r²SCAN disagreed on which magnets are half-metals, as on Co₂MnSi and Co₂FeSi, and we have no test of one spin's gap against measurement."}, "notes": ["HSE06 exaggerates a metal's splitting of the spins, and can make a half-metal of one that really has no such gap, or no moments.", "The calculation keeps the crystal's symmetry, so it could miss a gap that needs orbitals or charges to order, or atoms to pair.", "The remaining notes are on the crystal's structure and ground state.", "Without a U, r²SCAN+rVV10 can turn an insulating sulfide or selenide with moments into a metal, as r²SCAN did GaV₄S₈ in our tests, though most such metals had no gap in HSE06 either.", "r²SCAN+rVV10 can give a metal moments that are too large, or that the real one lacks, and can choose the wrong order."], "structure": {"cell": {"a": 12.699, "b": 9.419, "c": 6.639}, "sites": [["Cs", "8g", 0.1521, 0.1628, 0.25], ["Cr", "4c", 0, 0.577, 0.25], ["Se", "4c", 0, 0.8246, 0.25], ["Se", "8e", 0.3702, 0, 0]], "relaxed_in": "r²SCAN+rVV10", "starting_structure": "a calculated one from the Open Quantum Materials Database"}, "values": {"band_gap_eV": 0.0, "gap_of_one_spin_eV": 2.72}, "ground_state": {"method": "r²SCAN+rVV10", "program": "dft", "energy_above_hull_meV_per_atom": 44, "band_gap_eV": 0.0, "magnetic_order": "ferromagnetic"}, "notes_on_the_results": {"notes": ["It is a half-metal in HSE06: the minority spin has a gap of 2.72 eV, with the Fermi level about 0.4 eV above the gap's lower edge.", "In r²SCAN+rVV10 it is a half-metal too."]}, "run_times": {"this_property": ["HSE06 single point with band energies (12 atoms, 36 k-points, bands at 12 k-points, spin-polarised): 1.9 min on 16 vCPUs (Intel Xeon).", "PBEsol+U single point, 2 runs (12 atoms, 8 k-points, spin-polarised): 6 to 7 s each on 4 vCPUs (AMD EPYC).", "PBEsol+U search for the lowest filling of the orbitals (12 atoms, 8 k-points, spin-polarised, light settings): 13 s on 4 vCPUs (AMD EPYC).", "HSE06 single point (12 atoms, 36 k-points, spin-polarised): 72 s on 16 vCPUs (Intel Xeon).", "Together these used 51 vCPU-minutes."]}}